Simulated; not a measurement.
{"formula": "CaPd8", "space_group": "I4/mmm", "property": "electric field gradients and quadrupole couplings", "method": {"name": "r²SCAN", "program": "our DFT code", "known_error": "In our tests on 74 crystals, 83 quadrupole couplings of various elements lay typically 10% from the measured ones, and within 25% four times in five, though small ones can be far off."}, "notes": ["The gradients are for atoms at rest. Vzz is the tensor's principal value of largest size. A coupling is the size of eQVzz/h, for the isotope's tabulated quadrupole moment Q (Stone, IAEA, INDC(NDS)-0833, 2021). A site's number counts its element's sites in the structure's order."], "caution": "Some of these results are doubtful; see the notes after them.", "structure": {"cell": {"a": 8.467, "c": 3.969}, "sites": [["Ca", "2a", 0, 0, 0], ["Pd", "8h", 0.3286, 0.3286, 0], ["Pd", "8i", 0.3368, 0, 0]], "relaxed_in": "r²SCAN", "starting_structure": "a calculated one from the Alexandria database"}, "values": {"sites": {"Ca": {"Vzz_1e21_V_per_m2": 0.04, "asymmetry": 0.0, "Vzz_axis": "along c", "isotope": "43Ca", "quadrupole_coupling_size_MHz": 0.041, "highest_NQR_line_MHz": 0.009}, "Pd1": {"Vzz_1e21_V_per_m2": -0.69, "asymmetry": 0.3, "isotope": "105Pd", "quadrupole_coupling_size_MHz": 11.1, "highest_NQR_line_MHz": 3.26}, "Pd2": {"Vzz_1e21_V_per_m2": -0.97, "asymmetry": 0.17, "isotope": "105Pd", "quadrupole_coupling_size_MHz": 15.4, "highest_NQR_line_MHz": 4.6}}}, "ground_state": {"method": "r²SCAN", "program": "our DFT code", "energy_above_hull_meV_per_atom": 36, "magnetic_order": "none"}, "notes_on_the_results": {"notes": ["At Ca, a coarser mesh of k-points changes the gradient by 61%.", "The gradient at Pd1 and Pd2 is what is left of large parts that cancel. In our repeats of gradients over 0.3 × 10²¹ V/m² that passed our other checks, our DFT code's and VASP's sizes differed by over a quarter at 3 of 36 sites of Pd and 12 of 55 of Pt.", "At Pd1 and Pd2, a coarser mesh of k-points may change the gradient by up to a quarter, or by 0.04 × 10²¹ V/m² where it is small."]}, "run_times": {"this_property": ["Our DFT code, r²SCAN single point with electric field gradients (9 atoms, 3,000 k-points): 12 s on 16 vCPUs (AMD EPYC).", "Our DFT code, r²SCAN single point with electric field gradients (9 atoms, 1,296 k-points): 31 s on 4 vCPUs (AMD EPYC).", "Together these used 5.3 vCPU-minutes."]}}